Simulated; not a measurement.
{"formula": "Co2Al", "space_group": "Cmmm", "property": "magnetic ground state among collinear orders", "method": {"name": "r²SCAN", "program": "dft", "known_error": "On metals of V to Ni other than oxides and halides in our tests, it told rightly whether a magnet has a net moment or is an antiferromagnet in 82 of 96, made strong magnets' net moments 14% too large on average, and gave moments to 13 of 22 that have no magnetic order. Its competing phases and elements may have used any of our builds. Put on one zero, their energies agreed within 0.13 meV per atom in nine of ten, but about one magnetic run in fifty ended in another state."}, "notes": ["The moments are spins alone, and a site's is that within a sphere whose radius is about 0.4 of its atom's shortest bond.", "A label such as Co1 counts that element's sites, in the structure's order.", "The polarisation is averaged over about 0.1 eV.", "Moments that are too large can reverse the polarisation's sign, as they do in iron.", "r²SCAN puts the magnetic metals Cr, Fe and Co too low in energy beside many of their compounds, so one that has been made can seem unstable, most of all where that element is among its competing phases.", "In our tests r²SCAN made most magnetic metals' net moments too large, a few by over half. A weak moment can be several times too large, and even a large one may not be real."], "caution": "Some of these results are doubtful; see the notes after them.", "values": {"magnetic_order": "ferromagnetic", "kind_of_order_is_decided_in_this_method": true, "net_moment_μB_per_formula_unit": 2.77, "magnetisation_T": 0.94, "site_moments_μB": {"Co1": 1.57, "Co2": 2.2, "Co3": 1.19, "Al": -0.06}, "spin_polarisation_at_fermi_level_percent": 14, "list_of_orders": [{"order": "parallel spins", "energy_meV_per_magnetic_atom": 0}, {"order": "spins opposed in none of the Co2–Co3 pairs at 2.41 Å, none of the Co1–Co2 pairs at 2.45 Å, none of the Co1–Co3 pairs at 2.79 Å and all of the Co3–Co3 pairs at 2.93 Å", "energy_meV_per_magnetic_atom": 45}, {"order": "spins opposed in none of the Co2–Co3 pairs at 2.41 Å, half of the Co1–Co2 pairs at 2.45 Å, half of the Co1–Co3 pairs at 2.79 Å and half of the Co3–Co3 pairs at 2.93 Å", "energy_meV_per_magnetic_atom": 94}]}, "structure": {"cell": {"a": 4.005, "b": 12.066, "c": 2.838}, "sites": [["Co", "2a", 0, 0, 0], ["Co", "2c", 0.5, 0, 0.5], ["Co", "4i", 0, 0.3388, 0], ["Al", "4j", 0, 0.1688, 0.5]], "relaxed_in": "r²SCAN", "starting_structure": "a calculated one from the Alexandria database"}, "ground_state": {"method": "r²SCAN", "program": "dft", "energy_above_hull_meV_per_atom": 30}, "notes_on_the_results": {"notes": ["By their coarse meshes of k-points, the list's energies can be several meV off.", "This is the lowest state found from 16 collinear starts. The list's distances and energies, per Co, are from rougher runs with fewer k-points, on the structure relaxed from parallel spins. With the two compared states relaxed and with the full k-points, the best other state lies 43 meV per Co higher. The list leaves out further states, from +154 up."]}}